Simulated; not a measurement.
{"formula": "Ti3Ir", "space_group": "Pm-3n", "property": "sound speeds, the Debye temperature, and rough estimates of the thermal conductivity", "method": {"name": "Christoffel's equation for sound, starting from the crystal as relaxed in rVV10", "program": "VASP 6.6.1", "run_in": "rVV10", "by_quantity": ["Debye temperature, longitudinal speed of sound, transverse speed of sound: rVV10, from the elastic constants"], "in_general": "The elastic constants, from strained cells in the ground state's own method, give the speeds and the Debye temperature. Cahill's model gives the conductivity of a glass, and Slack's formula a rough one for the crystal, with no scattering calculated and the anharmonicity guessed from Poisson's ratio. In our test on 51 measured crystals, with r²SCAN's elastic constants, Slack's was typically off by a factor of 2.6, either way. The ground state's own program gives the stresses. Our own scripts fit the elastic constants to them, and apply the published formulas."}, "caution": "Some of these results are doubtful; see the notes after them.", "structure": {"cell": {"a": 5.04}, "sites": [["Ti", "6c", 0.25, 0, 0.5], ["Ir", "2a", 0, 0, 0]], "relaxed_in": "rVV10", "starting_structure": "a measured one from the Crystallography Open Database"}, "values": {"longitudinal_sound_speed_of_a_polycrystal_in_km/s": 4.58, "shear_sound_speed_of_a_polycrystal_in_km/s": 1.28, "Debye_mean_of_the_sound_speeds_in_km/s": 1.45, "highest_sound_speed_in_any_direction_in_km/s": 4.67, "lowest_sound_speed_in_any_direction_in_km/s": 1.15, "acoustic_impedance_of_a_polycrystal_in_MRayl": 39.9, "Debye_temperature_from_the_elastic_constants_in_K": 172, "least_lattice_thermal_conductivity_at_300_K_by_Cahill's_model_in_W/(m_K)": 0.57, "lattice_thermal_conductivity_at_300_K_by_Slack's_formula_in_W/(m_K)": null}, "notes_on_the_results": {"notes": ["Sound, from the elastic constants by VASP's rVV10: in a polycrystal 4.58 km/s lengthwise and 1.28 in shear, from a bulk modulus of 164 GPa, a shear modulus of 14.2 GPa and a density of 8.71 g/cm³. Its acoustic impedance is 39.9 MRayl.", "The three waves' speeds in km/s are 4.67, 1.15 and 1.15 along a. Over all directions they range from 1.15 to 4.67.", "Debye temperature: 172 K, from a mean speed of 1.45 km/s, which is over the single crystal's directions and weights the slowest waves most.", "Cahill's model gives 0.57 W/(m K) at 300 K for the conductivity that its lattice would have as a glass, which is roughly the least that it could have.", "In rVV10 it is a metal, whose electrons carry and scatter heat, so Slack's estimate is left out.", "A strain moves atoms by up to 0.07 Å, so a constant may depend on the strain's size."]}, "run_times": {"this_calculation": ["The learned potential PET-OMat, finite-difference Hessian to precondition DFT's relaxation, 3 runs (8 atoms): 1 to 12 s each on 4 vCPUs, summing to 24 s.", "VASP, rVV10 relaxation in a fixed cell for the elastic constants, 3 runs (8 atoms, 14×14×14 k-mesh): from 2.1 min (1 step) to 47 min (6 steps) on 16 vCPUs (AMD EPYC), summing to 73 min.", "VASP, rVV10 single point for the elastic constants (8 atoms, 14×14×14 k-mesh): 2.0 min on 16 vCPUs (AMD EPYC).", "Together these used 20 vCPU-hours."]}}